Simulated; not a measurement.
{"formula": "SrIn2Se4", "space_group": "Fddd", "property": "point defect", "of": {"defect": "Li on Sr's site", "site": ["Sr", "16f", 0.125, 0.3722, 0.125]}, "method": {"name": "DD-RSH-CAM supercell at one k-point, with the atoms held where r²SCAN+rVV10 left them after a search in PBEsol, and corrected for its size", "program": "VASP 6.6.1, with our DFT code for the band gap and the permittivities, and pydefect 0.10.1 for the correction", "known_error": "Four deep acceptors' levels were 0.4 to 1.2 eV deeper than measured."}, "notes": ["Only the nearest neighbours are listed, so longer bonds may be left out.", "The remaining notes are on the crystal's structure and ground state.", "The gap in r²SCAN+rVV10 is typically 20 to 30% too narrow, by our tests."], "caution": "Some of these results are doubtful; see the notes after them.", "values": {"host_band_gap_eV": 3.02, "stable_charges": [0, -1], "further_charges_may_be_stable": true, "transition_levels": [{"charges": "0/-1", "above_valence_band_eV": 0.55, "below_conduction_band_eV": 2.47}]}, "structure": {"origin_choice": 2, "cell": {"a": 13.551, "b": 21.907, "c": 21.977}, "sites": [["Sr", "8a", 0.125, 0.125, 0.125], ["Sr", "8b", 0.125, 0.125, 0.625], ["Sr", "16f", 0.125, 0.3722, 0.125], ["In", "32h", 0.0883, 0.0001, 0.9458], ["In", "32h", 0.1248, 0.2506, 0.4888], ["Se", "32h", 0.0014, 0.0901, 0.4999], ["Se", "32h", 0.0012, 0.3409, 0.2498], ["Se", "32h", 0.0094, 0.0014, 0.1577], ["Se", "32h", 0.0178, 0.2514, 0.5889]], "relaxed_in": "r²SCAN+rVV10", "starting_structure": "a calculated one from the Materials Project"}, "ground_state": {"method": "r²SCAN+rVV10", "program": "our DFT code", "energy_above_hull_meV_per_atom": 0, "magnetic_order": "none"}, "notes_on_the_results": {"notes": ["Charges from +1 to −1 were calculated, in a supercell of 56 atoms whose images lie 12.9 Å apart. There, at one mean-value k-point, away from Γ, VASP relaxed eleven defect structures with PBEsol, and then, with r²SCAN+rVV10, the best at each charge that the defect held. A relaxation stops, often at its first step in the second functional, once it is predicted to gain under 4 meV more in the first or 8 meV in the second, and that gain is counted. One that runs out of steps may have up to 50 meV left. The size correction (after Kumagai and Oba) uses a static permittivity of 8.7 to 11.7 by axis. Of three sites it is on the one that is lowest at a charge of −1, by 0.00 and 0.01 eV in PBEsol. Its other charges were started only there, and on another site its levels may differ.", "VASP then ran DD-RSH-CAM on two of the defect's structures and on the perfect cell, with the atoms held. Those are the states that were stable in r²SCAN or might become so, and the hybrid hasn't tested any other charge. The valence-band top is the perfect cell's highest level, moved by r²SCAN's step from its k-point to the true top, and the gap of 3.0 eV is DD-RSH-CAM's by our DFT code. DD-RSH-CAM's share of exact exchange falls from 100% at short range to 16% at long range, which is the inverse of the crystal's electronic permittivity, and is half way between at 0.4 Å.", "As the Fermi level rises through the gap, the defect's charge goes from 0 to −1. (0/−1) lies 0.55 eV above the valence-band top and 2.47 eV below the conduction-band bottom. No positive state was found to be stable in the gap (but no starting structure put a second hole into the first one's distortion).", "Counting from the valence-band top, the study from r²SCAN+rVV10's energies, in HSE06's gap of 2.6 eV, has (0/−1) at 0.52 eV. That puts (0/−1) 2.03 eV below HSE06's conduction-band bottom. That study's energy at a charge of 0 isn't plain r²SCAN's, whose self-interaction tends to spread a carrier. The trapped hole's energy is taken from its orbital, as calculated in the same structure without that carrier.", "At a charge of −1, it has 4 Se at 2.80 to 3.14 Å, where Sr had 8 Se at 3.21 to 3.34 Å (of which 4 Se are now 3.50 to 3.97 Å away), and lies 0.8 Å off the site. At a charge of 0, with one unpaired electron and 64% of the atoms' spin on one Se, it has 5 Se at 2.68 to 3.37 Å, where Sr had 8 Se at 3.21 to 3.34 Å (of which 3 Se are now 3.43 to 4.47 Å away), and lies 0.8 Å off the site.", "With self-interaction taken out, the study in r²SCAN traps a hole 0.52 eV from the valence-band top, at a charge of 0. Methods can differ by half an eV or more on such a carrier, even on one structure."]}, "run_times": {"this_property": ["Our DFT code, r²SCAN DFPT permittivity and Born charges with their ground state (56 atoms, 16 k-points, further k-points of its own for the field's response): 18 s on one H100 GPU.", "Our DFT code, RPA@r²SCAN dielectric matrix at one q-point with its ground state (56 atoms, 1 k-point, 6,804 empty bands, 100 eV screening cutoff): 13 min on 16 vCPUs (AMD EPYC).", "Our DFT code, DD-RSH-CAM single point (56 atoms, 4 k-points): 8.1 min on 32 vCPUs (AMD EPYC).", "Our DFT code, DD-RSH-CAM's screened stand-in single point with band energies (56 atoms, 4 k-points, bands at 2 k-points): 33 min on 32 vCPUs (Intel Xeon).", "Our DFT code, r²SCAN single point, 2 runs (56 atoms): 53 s (2×2×2 k-mesh) and 74 s (3×3×3 k-mesh) on 4 vCPUs (Intel Xeon 6975P-C).", "Our DFT code, r²SCAN single point with band energies, 3 runs (56 atoms): from 82 s (3×3×3 k-mesh, bands at 4 k-points) to 6.0 min (2×2×2 k-mesh, bands at 12 k-points) on 4 vCPUs, summing to 11 min.", "Our DFT code, HSE06 single point with band energies (56 atoms, 4 k-points, bands at 2 k-points): 10 min on 32 vCPUs (AMD EPYC).", "Our DFT code, r²SCAN DFPT Γ-point phonons, permittivity and Born charges with their ground state (56 atoms, 16 k-points, further k-points of its own for the field's response): 14 min on 16 vCPUs (AMD EPYC).", "pydefect, finite-size charge corrections, 21 runs: 2 to 3 s each on 4 vCPUs, summing to 43 s.", "Its runs, timed or not, include those on the perfect crystal, and the semilocal search for the defect's structures."]}}